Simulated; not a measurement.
{"formula": "Mo2Fe5SiB2", "space_group": "P4/mbm", "property": "electric field gradients and quadrupole couplings", "method": {"name": "r²SCAN", "program": "dft", "known_error": "In our tests on 74 crystals, none a known magnet or with a U, 83 quadrupole couplings lay typically 10% from the measured ones, but small ones can be far off, and in four salts with nearly degenerate d orbitals Fe's Mössbauer splittings were mostly 1.6 to 3 times too large."}, "notes": ["The gradients are for atoms at rest. Vzz is the tensor's principal value of largest size. A coupling is the size of eQVzz/h, for the isotope's tabulated quadrupole moment Q (Stone, IAEA, INDC(NDS)-0833, 2021). A site's number counts its element's sites in the structure's order.", "The gradients are those of the magnetic state, whose order, uneven filling of the orbitals or slight distortion can give a site a gradient or an asymmetry that the structure's symmetry forbids. Where it makes a site's atoms differ, the largest is given. An NQR line leaves out the hyperfine field of that order, which would split it.", "The remaining notes are on the crystal's structure and ground state.", "r²SCAN puts the magnetic metals Cr, Fe and Co too low in energy beside many of their compounds, so one that has been made can seem unstable, most of all where that element is among its competing phases.", "r²SCAN can give a metal moments that are too large, or that the real one lacks, and can choose the wrong order."], "caution": "Some of these results are doubtful; see the notes after them.", "values": {"sites": {"Mo": {"Vzz_1e21_V_per_m2": 7.99, "asymmetry": 0.75, "isotope": "95Mo", "quadrupole_coupling_size_MHz": 4.25, "highest_NQR_line_MHz": 1.17}, "Fe1": {"Vzz_1e21_V_per_m2": 3.05, "asymmetry": 0.58}, "Fe2": {"Vzz_1e21_V_per_m2": -1.14, "asymmetry": 0.01}, "Si": {"Vzz_1e21_V_per_m2": 1.63, "asymmetry": 0.0}, "B": {"Vzz_1e21_V_per_m2": 0.07, "asymmetry": 0.15, "Vzz_axis": "at right angles to c", "isotope": "11B", "quadrupole_coupling_size_MHz": 0.068, "highest_NQR_line_MHz": 0.034}}}, "structure": {"cell": {"a": 8.645, "c": 2.77}, "sites": [["Mo", "4g", 0.1785, 0.6785, 0], ["Fe", "2c", 0, 0.5, 0.5], ["Fe", "8j", 0.0622, 0.2131, 0.5], ["Si", "2a", 0, 0, 0], ["B", "4g", 0.3769, 0.8769, 0]], "relaxed_in": "r²SCAN", "starting_structure": "a calculated one from the Alexandria database"}, "ground_state": {"method": "r²SCAN", "program": "dft", "energy_above_hull_meV_per_atom": 158, "magnetic_order": "antiferromagnetic"}, "notes_on_the_results": {"notes": ["By Löwdin's projections, B's p orbital along the axis of Vzz holds 0.97 electrons, and the two across it 0.93 each on average. These counts move charge from anions to cations, so they compare only between sites with like neighbours, and to about 0.03 electron. In our tests an imbalance of under 0.2 electron followed the gradient poorly.", "At Mo, Fe1, Fe2 and Si, a coarser mesh of k-points may change the gradient by up to a quarter, or by 0.04 × 10²¹ V/m² where it is small."]}, "run_times": {"this_property": ["r²SCAN single point with electric field gradients, 2 runs (40 atoms, spin-polarised): 83 s (128 k-points) and 3.0 min (250 k-points) on 16 vCPUs (AMD EPYC).", "r²SCAN single point (40 atoms, 250 k-points, spin-polarised): 3.3 min on 16 vCPUs (AMD EPYC).", "Together these used 2.0 vCPU-hours."]}}